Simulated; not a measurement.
{"formula": "TiN", "space_group": "Fm-3m", "property": "the elastic constants, and the bulk, shear and Young's moduli, in a hybrid", "method": {"name": "small strains in a hybrid, starting from the crystal as relaxed in B3LYP", "program": "dft", "run_in": "B3LYP", "as_run": ["The DFT code strained the relaxed crystal in B3LYP. Its stresses are corrected for a coarse k-mesh by runs of r²SCAN. r²SCAN has next to no gap there, so that correction is rough. With unscreened exchange a metal's shear constants may be further off."], "in_general": "The crystal is strained slightly along each independent direction, in the hybrid that relaxed it and its own magnetic order. Each cell's atoms are relaxed on a coarse k-mesh, and r²SCAN's change of stress on a fine one corrects for that, except in a magnetic or correlated insulator, or where a strain nearly closes r²SCAN's gap. The moduli are Hill's means at 0 K. The DFT code relaxes the crystal and each strained cell's atoms, and gives the stresses. Our own scripts combine them and fit the constants."}, "caution": "Some of these results are doubtful; see the notes after them.", "structure": {"cell": {"a": 4.248}, "sites": [["Ti", "4a", 0, 0, 0], ["N", "4b", 0.5, 0.5, 0.5]], "relaxed_in": "B3LYP", "starting_structure": "a measured one from the Crystallography Open Database"}, "values": {"bulk_modulus_in_GPa": 292, "shear_modulus_in_GPa": 193, "Young's_modulus_in_GPa": 475}, "notes_on_the_results": {"notes": ["The DFT code strained the relaxed crystal in B3LYP. Its stresses are corrected for a coarse k-mesh by runs of r²SCAN. r²SCAN has next to no gap there, so that correction is rough. With unscreened exchange a metal's shear constants may be further off.", "Elastic constants in GPa (atoms relaxed under strains of about 2%): C₁₁ = 577, C₁₂ = 149, C₄₄ = 181.", "A polycrystal, by Hill's mean: bulk modulus 292 GPa, shear modulus 193 GPa, Young's modulus 475 GPa, Poisson's ratio 0.23.", "With 3,375 k-points on the coarse mesh in place of 2,197, the bulk and shear moduli are 292 and 194 GPa, and single strains' stiffnesses move by up to 5%.", "Held at the hybrid's lattice and not its own, and with its atoms relaxed, r²SCAN gives a bulk modulus of 284 GPa and a shear modulus of 196 GPa."], "on_the_method": {"caveats": ["With 3,375 k-points on the coarse mesh in place of 2,197, the bulk and shear moduli are 292 and 194 GPa, and single strains' stiffnesses move by up to 5%."]}}, "run_times": {"this_calculation": ["r²SCAN relaxation in a fixed cell for the elastic constants (2 atoms, 27×27×27 k-mesh, 1 step): 8 s on 4 vCPUs (Intel Xeon).", "r²SCAN relaxation in a fixed cell for the elastic constants, 2 runs (2 atoms, 27×27×27 k-mesh, 1 step): 10 to 20 s each on 16 vCPUs.", "B3LYP relaxation in a fixed cell for the elastic constants, 2 runs (2 atoms, 13×13×13 k-mesh, 1 step): 63 to 64 s each on 16 vCPUs (AMD EPYC).", "r²SCAN single point for the elastic constants, 6 runs (2 atoms): from 3 s (13×13×13 k-mesh) to 19 s (27×27×27 k-mesh) on 4 vCPUs (Intel Xeon), summing to 54 s.", "B3LYP single point for the elastic constants, 2 runs (2 atoms, 15×15×15 k-mesh): 87 s to 4.4 min each on 16 vCPUs.", "Together these used 2.3 vCPU-hours."]}}